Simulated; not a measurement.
{"formula": "La6SbO12", "space_group": "R-3", "property": "Bader charges", "method": {"name": "r²SCAN, with Bader's analysis of the density", "program": "our DFT code", "known_error": "In our tests on over 100 crystals, our DFT code's and VASP's mean charges of an element differed by 0.01 e in the median, and by about 0.3 e at most, in perchlorates, where our DFT code's match a calculation with all the electrons."}, "notes": ["A Bader charge is not an oxidation state: in a salt it's usually smaller, and in an alloy it also counts how the atoms share the space.", "Our own script averages the atoms' charges, and gives any maximum of the density on a bond between two like atoms of a non-metal or metalloid to those atoms.", "Electrons between the atoms, as in an electride, count as an atom's unless the density has a maximum there.", "The values leave out spin–orbit coupling.", "The remaining notes are on the crystal's structure and ground state.", "Without a U, r²SCAN can turn an insulating oxide or halide with moments into a metal.", "r²SCAN can give a metal moments that are too large, or that the real one lacks, and can choose the wrong order."], "caution": "The crystal's structure or ground state is in some doubt; see the notes after the results.", "values": {"mean_charges_e": {"La": 2.14, "Sb": 2.99, "O": -1.32}, "mean_basin_volumes_Å3": {"La": 18.8, "Sb": 9.6, "O": 15.4}}, "structure": {"cell": {"a": 10.362, "c": 9.907}, "sites": [["La", "18f", 0.051, 0.2581, 0.6534], ["Sb", "3a", 0, 0, 0], ["O", "18f", 0.0383, 0.2275, 0.4043], ["O", "18f", 0.0419, 0.1835, 0.8929]], "relaxed_in": "r²SCAN", "starting_structure": "a calculated one from the Alexandria database"}, "ground_state": {"method": "r²SCAN", "program": "our DFT code", "energy_above_hull_meV_per_atom": 49, "magnetic_order": "ferromagnetic", "kind_of_order_is_decided_in_this_method": false}, "notes_on_the_results": {"notes": ["The remaining notes are on the crystal's structure and ground state.", "The magnetic order is undecided, since no order with opposed spins was tried.", "The ground state's Fermi level lies less than 0.1 eV below a gap of about 4.1 eV, with 1 hole between them for every 19 atoms."]}, "run_times": {"this_property": ["Our DFT code, r²SCAN single point with Bader charges (19 atoms, 320 k-points, spin-polarised): 70 s on 16 vCPUs (Intel Xeon)."]}}